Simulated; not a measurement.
{"formula": "Ca3LaS4", "space_group": "Cmmm", "property": "orbital make-up of the electronic states", "method": {"name": "r²SCAN, with Löwdin's projections of the states", "program": "our DFT code", "known_error": "In our tests on 61 crystals, our DFT code and VASP agreed within 0.05 eV on a centre and 1 point on a share nine times in ten, but another choice of orbitals often changes a share by 10 to 60% of itself, and typically moves a centre by 0.1 eV, or by 0.3 for an early metal's d and 0.7 for a metal's p."}, "notes": ["Our DFT code projects the states on free atoms' orbitals, made orthogonal by Löwdin's method, and our own script averages over energy, so counts and shares are approximate.", "A shell's centre is the mean energy of the middle 80% of its filled states, over all its element's atoms, and its marks are the means around their 10% and 90% points. Its count includes its share of the bonds, so a formally empty shell has one too.", "Energies are from the Fermi level, and states are counted down to −12 eV, or −17 for La 5d and S 3p. A shell may have gaps between its marks, so its centre is a mean and needn't be a level. Weight in a distant band can pull a mark far out, and the centre too.", "Densities of states are of both spins, and are converged to about 5%, except beside narrow peaks and in dips. Those at the Fermi level are averaged over about 0.1 eV, so beside a steep edge they take in its tail.", "The rest of the states lies in shells that aren't named, such as most elements' outer s, or in no orbital, as between the atoms. Most metals' empty p shells aren't projected on, so their neighbours' counts and shares take in part of that weight.", "The empty d shell of Ca is projected on for the shares, and not for the counts.", "The d shells of Ca and La are wide enough to take in part of the neighbours' states, so their weight in the filled states and at the Fermi level can be too high.", "The f shell of La is empty in the free atom, so its count is mixed in from other states, and its weight in the filled states and at the Fermi level depends much on the projection."], "values": {"filled_shells": {"La 5d": {"electrons_per_atom": 2.1, "centre_eV": null, "lower_mark_eV": null, "upper_mark_eV": -0.2}, "La 4f": {"electrons_per_atom": 0.2, "centre_eV": -3.74, "lower_mark_eV": -5.0, "upper_mark_eV": -0.5}, "S 3p": {"electrons_per_atom": 5.2, "centre_eV": -4.54, "lower_mark_eV": -5.6, "upper_mark_eV": -3.8}}, "states_at_the_fermi_level_per_eV_per_atom": 0.25, "mean_states_per_eV_per_atom_in_ranges_from_the_fermi_level": {"−1.5 to 0 eV": 0.083, "−0.3 to 0 eV": 0.22, "0 to 0.3 eV": 0.32, "0 to 1.5 eV": 0.84}, "shares_at_the_fermi_level_percent": {"La 5d": 45, "Ca 3d": 37, "S 3p": 7, "La 4f": 5, "the rest": 6}, "states_at_the_fermi_level_per_eV_per_atom_of_its_element": {"Ca 3d": 0.24, "La 5d": 0.9, "La 4f": 0.1, "S 3p": 0.033}}, "structure": {"cell": {"a": 8.144, "b": 11.491, "c": 4.053}, "sites": [["Ca", "2a", 0, 0, 0], ["Ca", "4f", 0.25, 0.25, 0.5], ["La", "2b", 0.5, 0, 0], ["S", "4h", 0.2427, 0, 0.5], ["S", "4i", 0, 0.2473, 0]], "relaxed_in": "r²SCAN", "starting_structure": "a calculated one from the Alexandria database"}, "ground_state": {"method": "r²SCAN", "program": "our DFT code", "energy_above_hull_meV_per_atom": 48, "magnetic_order": "none"}, "notes_on_the_results": {"notes": ["Part of La 5d lies far down, among the s bands, which pull its lower mark down to −12.0 eV, and can pull its centre too, which comes out at −4.44 eV, so neither is given as a value.", "Within 1.5 eV of the Fermi level the density of states, per eV and atom and averaged over about 0.1 eV, is highest (3.75) at the upper end of that range. Unaveraged, it is under 0.002, as in a gap or a very light band, from about −3.24 to −0.89 eV."]}, "run_times": {"this_property": ["Our DFT code, r²SCAN single point with density of states, 2 runs (8 atoms, 324 k-points, 1,600-point k-mesh for the density of states): 16 to 18 s each on 16 vCPUs (AMD EPYC).", "Of these, the runs added for the analysis of the shells (methods run: r²SCAN) used 4.3 vCPU-minutes.", "Of these, the runs added for the analysis of the Fermi level (methods run: r²SCAN) used 4.8 vCPU-minutes.", "A calculation may also rest on runs that weren't added for it."]}}